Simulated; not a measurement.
{"property": "XPS core-level shifts at a defect", "host": "silicon", "formula": "Si", "space_group": "Fd-3m", "defect": "Sn on a site of Si next to an interstitial H", "symbol": "Sn_Si–H_i(+1)", "charge": 1, "series": ["Core-level shifts of Sn in silicon", "Core-level shifts of the host's atoms around a guest on a site of Si next to an interstitial H in silicon"], "method": "Every value is calculated by DFT, and not measured, in the plane-wave PAW program VASP 6.6.1. The cell has 216 sites, on a lattice from r²SCAN in our DFT code, with one mean-value k-point, a cutoff of 320 eV and the PAW files H, Si_GW and Sn_d. The start is the lowest state of this charge in an earlier search of many sites, shapes and spins, in r²SCAN and HSE06. Its relaxation is in the meta-GGA r²SCAN, as a closed shell. That state's bonds, charges and core levels are used to choose at most three atoms, within 5.5 Å of the defect. On that structure, r²SCAN, the screened hybrid HSE06 and the GGA PBEsol give each one's binding energy as the difference of two total energies (ΔSCF), without and with a whole core hole. Its electron leaves the cell, the valence electrons relax, and the atoms and the other core electrons are held. The hole has no spin, and there is no spin–orbit coupling. Such an energy holds a constant of the PAW file, so only its shift is given, from a reference in the same supercell. Our own code aligns each cell with the perfect one by its far atoms' core levels, and takes out the potential of a charged defect's images, as Kumagai and Oba's point charges (Phys. Rev. B 89, 195205) in the crystal's calculated static permittivity. The warm-ups start from neutral atoms' density, which in a charged cell draws a harmless warning from VASP's mixer (BRMIX).", "definitions": "A positive shift is to a higher binding energy. It's that between two peaks of one sample, with one Fermi level, in the limit of few defects. A defect that moves the Fermi level also moves all the peaks together, which isn't counted. A charged defect's own potential is counted, with no screening by free carriers or by a nearby defect of the other sign. The initial-state part is from the Kohn–Sham core level in the ground state, and the screening part is the rest, which is negative where the electrons screen the hole better than at the reference. The final state is the one that an SCF with a closed shell reached, and there are no satellites, widths or intensities. Few atoms lie beside a dilute defect, so a shift doesn't show that its peak could be seen. A small v is a vacancy.", "lab_check": "This method missed its lab check, whose mark was a mean miss of 25%. On 36 shifts of a host's atom with one or two known bonds changed, r²SCAN's mean miss was 0.63 eV, or 56% of the measured shifts' mean size (59% in HSE06 and 52% in PBEsol). Of the 34 that were measured at 0.3 eV or more, it gave 33 the right sign and 1 almost no shift, but it gave the smaller shift of Si–H in silicon the wrong sign. All are lines of O, C, Si, Ge or As, so no metal's line was checked, and none was measured at a lone defect in a bulk crystal. They are of the same bond at a surface, at an interface or in a film, where its strain, screening and charge differ. Our shift was too large in 13 of the 14 where our defect was charged (mostly O–H), and too small in 15 of the 22 where it was neutral. On 6 shifts between two forms of a guest, mostly in heavily doped or implanted samples, r²SCAN's mean miss was 2.55 eV (89%), with every sign right. Most of that miss is from two shifts in SiO₂ between forms of opposite charge, which it made about 2.5 times too large.", "known_error": "In our tests in r²SCAN, a cell about twice as large moved 35 shifts at 16 charged defects by a mean 0.02 eV (1.5% of their mean size) and at most 0.08, and 12 shifts at 6 neutral ones by a mean 0.04 eV (6%) and at most 0.15, at a deep defect in silicon. A cutoff of 600 eV with harder PAW files for the light elements moved 20 shifts by a mean 0.01 eV (0.7%). Like atoms' core levels in the perfect cells differ by up to 0.04 eV, and mostly by under 0.01, so a shift of under 0.1 eV means little. Searching 61 defects again, with three times the random moves, found a lower state at 7 of their 183 stable charges (4%).", "notes": ["H has no core level.", "With one k-point, atoms that should be alike beside a deep defect in silicon can differ in their places and shifts, and the most shifted of them is the one given. ", "In our tests on a few gas molecules, the frozen core of this PAW file for Si made Si 2p shifts about 10% larger than all-electron ΔSCF's in PySCF with bonds to F or Cl, and about 20% with bonds to O."], "lines": [{"line": "Sn 3d", "atom": "Sn1", "which": "the defect's own Sn", "neighbours_in_r²SCAN": "1 H at 1.85 Å and 3 Si at 2.50 to 2.52 Å", "against": "the line of Sn_Si(0) in the same crystal", "shift_eV": {"r²SCAN": 1.02, "HSE06": 1.08, "PBEsol": 0.92}, "agreement_between_methods": "The three methods agree on the sign. They span 0.16 eV, or 16% of their mean size.", "parts_in_r²SCAN_eV": {"initial_state": 0.99, "screening": 0.03}, "alignment_and_images_included_in_r²SCAN_eV": 0.22, "reference_sites_in_r²SCAN": [{"neighbours": "4 Si at 2.53 Å"}]}, {"line": "Si 2p", "atom": "Si3", "which": "the Si whose bonds the defect changes most, or one of several such, which is on or near a site of its own, 1.5 Å from the nearest part of the defect", "neighbours_in_r²SCAN": "1 H at 1.53 Å and 3 Si at 2.34 Å", "against": "the line of Si in the perfect crystal", "shift_eV": {"r²SCAN": 0.8, "HSE06": 0.83, "PBEsol": 0.71}, "agreement_between_methods": "The three methods agree on the sign. They span 0.12 eV, or 15% of their mean size.", "parts_in_r²SCAN_eV": {"initial_state": 0.75, "screening": 0.05}, "alignment_and_images_included_in_r²SCAN_eV": 0.25, "reference_sites_in_r²SCAN": [{"neighbours": "4 Si at 2.36 Å"}]}], "structure_in_r²SCAN": {"shape": "One Sn lies 0.48 Å from a 4-fold site of Si, with 1 H at 1.85 Å and 3 Si at 2.50 to 2.52 Å. One H lies between the sites, with 1 Si at 1.53 Å and 1 Sn at 1.85 Å. Those two atoms are 1.85 Å apart.", "largest_force_eV_per_Å": 0.03, "triplet_above_the_closed_shell_at_this_structure_and_k_point_eV": 1.0, "nearest_and_most_shifted_atoms": {"columns": "atom, x, y and z (Å from the defect's middle), and initial-state shift (eV; Si 2p and Sn 3d) from its own site in the perfect crystal, or for one of the defect's own atoms from its reference", "rows": ["Sn1 -0.609 0.328 0.612 +0.99", "H2 0.609 -0.328 -0.612 –", "Si3 1.295 -1.512 -1.294 +0.75", "Si4 -1.838 -1.474 1.841 +0.39", "Si5 1.182 1.596 1.846 +0.33", "Si6 -1.844 1.596 -1.179 +0.33", "Si7 2.510 0.077 -2.508 +0.32", "Si8 -0.348 -2.697 -2.456 +0.37", "Si9 2.457 -2.697 0.350 +0.37", "Si10 -3.094 0.073 3.096 +0.34", "Si11 -3.111 2.868 0.326 +0.28", "Si12 -0.323 2.868 3.114 +0.28", "Si13 1.045 1.427 -3.777 +0.32", "Si14 3.779 1.427 -1.042 +0.32", "Si15 -0.302 2.831 -2.435 +0.31", "Si16 2.438 2.831 0.305 +0.31"]}, "references": {"Sn_Si(0)": "One Sn lies on a 4-fold site of Si, with 4 Si at 2.53 Å."}, "primitive_cell_Å": ["0.0000 2.7221 -2.7221", "-2.7221 -2.7221 0.0000", "0.0000 2.7221 2.7221"], "supercell_matrix": [[-3, -6, -3], [-3, 0, 3], [-3, 0, -3]], "nearest_image_Å": 16.3}, "run_times": ["r²SCAN relaxation in VASP, with core levels and a triplet's single point, 2 runs (216 to 217 atoms): 833 to 880 s each on 16 vCPUs (AMD EPYC).", "r²SCAN relaxation of the perfect cell in VASP, with core levels and Bader charges (216 atoms): 466 s on 16 vCPUs (AMD EPYC).", "r²SCAN single point in VASP, and its Bader charges in critic2 (216 atoms): 447 s on 16 vCPUs (Intel Xeon).", "r²SCAN single points without a core hole and with each, in VASP, from a semilocal warm-up, 3 runs (216 to 217 atoms): 488 to 615 s each on 16 vCPUs (AMD EPYC, Intel Xeon).", "HSE06 single point without a core hole, in VASP, from a semilocal warm-up, 3 runs (216 to 217 atoms): 1,251 to 1,498 s each on 16 vCPUs (AMD EPYC).", "HSE06 single point with a core hole, in VASP, from a semilocal warm-up, 4 runs (216 to 217 atoms): 870 to 1,426 s each on 16 vCPUs (AMD EPYC).", "PBEsol single points without a core hole and with each, in VASP, from a semilocal warm-up, 3 runs (216 to 217 atoms): 297 to 514 s each on 16 vCPUs (AMD EPYC).", "PBEsol single point without a core hole, in VASP, from a semilocal warm-up (216 atoms): 156 s on 16 vCPUs (AMD EPYC)."]}